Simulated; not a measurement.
{"formula": "TaNbInC", "space_group": "P-3m1", "property": "Bader charges", "method": {"name": "r²SCAN, with Bader's analysis of the density", "program": "our DFT code", "known_error": "In our tests on over 100 crystals, our DFT code's and VASP's mean charges of an element differed by 0.01 e in the median, and by about 0.3 e at most, in perchlorates, where our DFT code's match a calculation with all the electrons."}, "notes": ["Sites are numbered by element in the order of the structure's list, and are given only where an element's atoms differ by 0.05 e or more.", "A Bader charge is not an oxidation state: in a salt it's usually smaller, and in an alloy it also counts how the atoms share the space.", "Our own script averages the atoms' charges, and gives any maximum of the density on a bond between two like atoms of a non-metal or metalloid to those atoms.", "Electrons between the atoms, as in an electride, count as an atom's unless the density has a maximum there.", "The values leave out spin–orbit coupling."], "values": {"mean_charges_e": {"Ta": 1.26, "Nb": 1.21, "In": -0.51, "C": -1.96}, "charges_of_unlike_sites_e": {"C1": -2.04, "C2": -1.88}, "mean_basin_volumes_Å3": {"Ta": 14.6, "Nb": 14.3, "In": 22.4, "C": 11.3}}, "structure": {"cell": {"a": 3.164, "c": 14.45}, "sites": [["Ta", "2d", "1/3", "2/3", 0.0828], ["Nb", "2d", "1/3", "2/3", 0.4168], ["In", "2d", "1/3", "2/3", 0.7501], ["C", "1a", 0, 0, 0], ["C", "1b", 0, 0, 0.5]], "relaxed_in": "r²SCAN", "starting_structure": "a calculated one from the Open Quantum Materials Database"}, "ground_state": {"method": "r²SCAN", "program": "our DFT code", "energy_above_hull_meV_per_atom": 30, "magnetic_order": "none"}, "run_times": {"this_property": ["Our DFT code, r²SCAN single point with Bader charges (8 atoms, 882 k-points): 42 s on 4 vCPUs (Intel Xeon)."]}}